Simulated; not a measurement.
{"formula": "InAl7N8", "space_group": "Cm", "property": "Seebeck coefficient against doping and temperature", "of": {"carriers": "holes"}, "method": {"name": "Boltzmann equation at a constant relaxation time, on HSE06's bands with spin–orbit coupling, as our own script fitted them to its levels and r²SCAN's", "program": "The DFT code and BoltzTraP2 26.3.1"}, "notes": ["BoltzTraP2 interpolated the bands from 205 k-points that symmetry leaves distinct, and misses further points near the edges by about 1 meV.", "Each mass is that of one parabolic band with as many holes and the same conductivity or Seebeck coefficient.", "The values without an axis are for grains of all orientations side by side. In so low a symmetry the axes are the conductivity's principal ones, which are found anew at each doping and temperature.", "While one sign of carrier conducts, the coefficient depends on how the relaxation time changes with energy, and not on its length. The second set of values has scattering in proportion to the density of states, which in doped crystals missed measurements by more, nearly always falling short, and sometimes had the wrong sign.", "Doping only moves the Fermi level in the static crystal's bands, which is crude at 10²¹ per cm³. Phonon drag and polarons are left out, and whether the crystal can be so doped or so heated isn't calculated.", "The remaining notes are on the crystal's structure and ground state.", "The gap in r²SCAN is typically 20 to 30% too narrow, by our tests."], "caution": "Some of these results are doubtful; see the notes after them.", "values": {"net_doping_per_cm3": [1e+18, 1e+19, 1e+20, 1e+21], "seebeck_coefficient_microvolt_per_K": {"300 K": [656, 460, 273, 130], "600 K": [784, 586, 390, 207], "900 K": [836, 638, 440, 246]}, "seebeck_coefficient_with_scattering_by_density_of_states_microvolt_per_K": {"300 K": [541, 345, 168, 62], "600 K": [685, 487, 295, 138], "900 K": [769, 571, 376, 199]}, "seebeck_coefficient_by_axis_microvolt_per_K": {"best conducting": {"300 K": [623, 426, 242, 109], "600 K": [758, 560, 365, 217], "900 K": [844, 646, 448, 252]}, "second": {"300 K": [690, 492, 298, 139], "600 K": [800, 602, 405, 193], "900 K": [823, 625, 428, 239]}, "third": {"300 K": [686, 488, 300, 147], "600 K": [799, 601, 404, 212], "900 K": [841, 642, 444, 247]}}, "conductivity_over_relaxation_time_1e18_per_ohm_m_s": {"300 K": [0.012, 0.12, 1.1, 10], "600 K": [0.01, 0.1, 1.0, 9.7], "900 K": [0.0093, 0.093, 0.93, 9.0]}, "conductivity_over_relaxation_time_by_axis_1e18_per_ohm_m_s": {"best conducting": {"300 K": [0.017, 0.17, 1.6, 11], "600 K": [0.011, 0.11, 1.1, 10], "900 K": [0.01, 0.1, 1.0, 10]}, "second": {"300 K": [0.01, 0.1, 1.0, 11], "600 K": [0.01, 0.1, 1.0, 9.9], "900 K": [0.0095, 0.095, 0.94, 8.9]}, "third": {"300 K": [0.0084, 0.084, 0.84, 8.9], "600 K": [0.0087, 0.087, 0.87, 8.7], "900 K": [0.0083, 0.083, 0.83, 8.1]}}, "fermi_level_below_the_valence_band_top_eV": {"300 K": [-0.12, -0.06, 0.0, 0.09], "600 K": [-0.32, -0.2, -0.08, 0.06], "900 K": [-0.55, -0.37, -0.19, 0.0]}, "conductivity_mass_in_electron_masses": {"300 K": [2.4, 2.4, 2.5, 2.8], "600 K": [2.8, 2.8, 2.8, 2.9], "900 K": [3.0, 3.0, 3.0, 3.1]}, "seebeck_mass_in_electron_masses": {"300 K": [3.5, 3.6, 3.8, 5.0], "600 K": [4.8, 4.8, 4.8, 5.1], "900 K": [4.7, 4.7, 4.7, 4.7]}, "highest_power_factor_over_relaxation_time_1e10_W_per_m_K2_s": {"300 K": 17, "600 K": 42, "900 K": 55}, "doping_at_that_power_factor_per_cm3": {"300 K": 1e+21, "600 K": 1e+21, "900 K": 1e+21}, "seebeck_coefficient_at_that_power_factor_microvolt_per_K": {"300 K": 130, "600 K": 207, "900 K": 246}, "gap_of_these_bands_eV": 4.52}, "structure": {"cell": {"a": 10.17, "b": 6.314, "c": 7.463, "beta": 132.77}, "sites": [["In", "2a", 0, 0, 0], ["Al", "2a", 0.0872, 0, 0.6678], ["Al", "2a", 0.5007, 0, 0.0077], ["Al", "2a", 0.5767, 0, 0.6676], ["Al", "4b", 0.2497, 0.2528, 0.5039], ["Al", "4b", 0.3372, 0.2498, 0.1753], ["N", "2a", 0.2086, 0, 0.0022], ["N", "2a", 0.277, 0, 0.6696], ["N", "2a", 0.6919, 0, 0.0059], ["N", "2a", 0.7505, 0, 0.6437], ["N", "4b", 0.0273, 0.2674, 0.1858], ["N", "4b", 0.4389, 0.2528, 0.5055]], "relaxed_in": "r²SCAN", "starting_structure": "an ordered model of a disordered alloy, made by putting other elements into a structure from the Materials Project or the Crystallography Open Database and relaxing it with the learned potential PET-OMat"}, "ground_state": {"method": "r²SCAN", "program": "dft", "energy_above_hull_meV_per_atom": 46, "magnetic_order": "none"}, "notes_on_the_results": {"notes": ["The bands are r²SCAN's, corrected by a fit to HSE06's own levels at 57 k-points. Near the edges the fit misses a point that is left out of it by about 2 meV, on average.", "The bands have a gap of 4.52 eV, against a gap of 3.77 eV in r²SCAN with spin–orbit coupling.", "Within 0.3 eV of their top, the valence bands have maxima at Γ (one valley), at Γ (one valley, 0.03 eV lower) and at Γ (one valley, 0.11 eV lower).", "The highest power factor is sought among the dopings of 10¹⁷ to 10²¹ per cm³ that give the coefficient the carriers' own sign, and leave the Fermi level within 0.5 eV of the gap. At 300, 600 and 900 K it is still rising at one of those limits."], "on_the_method": {"known_error": "In our only tests with gaps over 1 eV in r²SCAN, on three oxides and TiCoSb, whose gaps reach 2.2 eV, it fell short of all 14 measured coefficients, typically by a third."}}, "run_times": {"this_property": ["r²SCAN+SOC single point with band energies, 4 runs (16 atoms, 63 k-points): from 12 s (bands at 10 k-points) to 33 s (bands at 105 k-points) on 16 vCPUs, summing to 86 s.", "Gaussian-process model of a hybrid's correction to the bands, 3 runs: 2 to 4 s each on 4 vCPUs (AMD EPYC), summing to 8 s.", "HSE06+SOC single point with band energies, 2 runs (16 atoms, 3×3×3 k-mesh, light settings): 2.6 min (bands at 20 k-points) and 2.9 min (bands at 27 k-points) on 16 vCPUs (AMD EPYC).", "BoltzTraP2, band interpolation and Boltzmann transport (16 atoms, 16 bands, 205 irreducible k-points): 12 s on 4 vCPUs (AMD EPYC).", "BoltzTraP2, band interpolation and search for valleys (16 atoms, 16 bands, 205 irreducible k-points): 6 s on 4 vCPUs (AMD EPYC).", "Together these used 1.9 vCPU-hours."]}}